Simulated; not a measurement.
{"formula": "CsCoHfS3", "space_group": "P2_1/m", "property": "band gap", "method": {"name": "HSE06, without phonons or spin–orbit coupling, but for the values that name the coupling", "program": "dft", "known_error": "In our tests on 44 magnetic insulators of 3d metals, HSE06 missed the measured gap, mostly an edge of absorption, by 0.7 eV on average, and was usually too wide."}, "notes": ["HSE06 can open a false gap in a magnetic chalcogenide, pnictide or intermetallic compound of V, Cr, Fe, Co or Ni that is really a metal, or make a real gap far too wide: in one of our tests three times the measured one.", "That is with the moments along c, and is only an estimate, since a magnet's band edges may be other states in the two methods.", "Coordinates of k are in the reciprocal axes of the conventional cell.", "The remaining notes are on the crystal's structure and ground state.", "r²SCAN's large moments can open a gap in a chalcogenide or pnictide of Fe, Co or Ni that is really a metal, as FeSe is, though a real gap may also be over twice as wide.", "r²SCAN can choose the wrong magnetic order, or give one to a crystal that really has none."], "values": {"band_gap_eV": 1.24, "gap_type": "indirect", "valence_top_at": "Γ", "conduction_bottom_at": "zone-boundary point k = (0, 0, 0.5)", "least_direct_gap_eV": 1.35, "least_direct_gap_at": "Γ", "band_gap_with_spin_orbit_eV": 1.23}, "structure": {"cell": {"a": 9.097, "b": 3.723, "c": 9.681, "beta": 116.1}, "sites": [["Cs", "2e", 0.2345, 0.25, 0.2561], ["Co", "2e", 0.0796, 0.25, 0.6058], ["Hf", "2e", 0.6869, 0.25, 0.1613], ["S", "2e", 0.1312, 0.25, 0.8594], ["S", "2e", 0.52, 0.25, 0.8596], ["S", "2e", 0.7962, 0.25, 0.4473]], "relaxed_in": "r²SCAN", "starting_structure": "a calculated one from the Alexandria database"}, "ground_state": {"method": "r²SCAN", "program": "dft", "energy_above_hull_meV_per_atom": 0, "band_gap_eV": 0.71, "band_gap_with_spin_orbit_eV": 0.7, "magnetic_order": "antiferromagnetic"}, "notes_on_the_results": {"notes": ["The gap with spin–orbit coupling is HSE06's, less the 0.01 eV that the coupling takes from the gap in r²SCAN on this structure.", "The remaining notes are on the crystal's structure and ground state.", "Against the structure on which the magnetic orders were first compared, the lowest one's relaxation shifts atoms by up to 0.10 Å."]}, "run_times": {"this_property": ["HSE06 single point with band energies (12 atoms, 36 k-points, bands at 6 k-points, spin-polarised): 2.5 min on 16 vCPUs (Intel Xeon)."]}}